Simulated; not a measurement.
{"material": "Pm-3n Nb₃Sn(111) on P4₂/mnm TaO₂(100)", "family": "joints between two conductors", "design": {"substrate": "TaO2", "film": "Nb3Sn", "fit": 1}, "method": "One abrupt interface between two stoichiometric slabs in vacuum, at 0 K, with the film strained to the substrate. Indices are on the axes of each space group's standard setting. Each crystal was relaxed beforehand in r²SCAN+rVV10 in VASP. The learned potential PET-MAD ranked its faces and endings, and with D3 chose the arrangement, and but for magnetic metals and some other magnets set the film's thinning and inner displacements and each slab's far face, which DFT holds as they are. r²SCAN+rVV10 in our DFT code (PAW, 480 eV, dipole correction) relaxed up to 6 Å on each side of the interface, and the same atoms of each slab alone, for up to three pairs of endings. The values are those of the pair with the highest work of separation less the cost of its two cuts, which is the potential's less what the bare slabs gain in DFT.", "check_against_measurements": {"summary": "The works were compared with published values for 30 pairs. The 6 pairs of solid elements, whose values rest on estimated surface energies, were 0.27 J/m² off (root mean square), but the 24 of a metal on a carbide, nitride or boride, mostly measured as liquid drops and then raised by 28% (the median by which the solid metals' calculated surface energies exceed their liquids' measured surface tensions), were 1.3 J/m² too high on average, and their differences hardly beat predicting none (1.15 against 1.26 J/m²). The work functions of 41 faces, nearly all of elements, were 0.31 eV off, and 0.11 eV too low on average. Works between other compounds, and the distance, are unchecked. About a fifth of the library was added after this comparison: most of its magnets, ordered alloys and semimetals, every crystal of over 24 atoms, and those with Pr, Nd or a noble gas.", "properties": {"work of separation": {"bar": "missed, with an error in a change of 1.18 J/m², against a bar of 0.45 and 1.44 for predicting no change", "least_change_taken_as_resolved": "1.45 J/m²"}, "contact potential": {"bar": "missed, with an error in a change of 0.41 eV, against a bar of 0.30 and 0.82 for predicting no change", "least_change_taken_as_resolved": "0.45 eV"}}}, "warnings": ["Nothing tests how far the two crystals would react in time, or whether this interface could be grown. Other faces, endings or oxygen contents can give very different values."], "caution": "Some of these results are doubtful; see the notes after them.", "substrate": {"formula": "TaO2", "space_group": "P4_2/mnm", "lattice_lengths_A": [4.948, 4.948, 2.853], "face": "(100)", "cells_in_the_ending": 1, "outer_planes_before_relaxing": "O, Ta at 1.1 Å, O at 2.1 Å, O at 2.5 Å", "on_the_relaxed_bare_face": "each element's outermost atom lies at a depth of 0.0 Å for O and 1.3 Å for Ta", "bare_work_function_eV": 4.56}, "film": {"formula": "Nb3Sn", "space_group": "Pm-3n", "lattice_lengths_A": [5.291, 5.291, 5.291], "face": "(111)", "cells_in_the_ending": 1, "outer_planes_before_relaxing": "Nb₃, Sn at 0.8 Å, Nb₃ at 1.5 Å, Sn at 2.3 Å", "on_the_relaxed_bare_face": "each element's outermost atom lies at a depth of 0.0 Å for Nb and 0.5 Å for Sn", "note": "The lattice lengths are the unstrained crystal's, and the bare levels the strained film's.", "bare_work_function_eV": 3.76}, "fit": "2 cells of Nb₃Sn(111) on 7 of TaO₂(100), with [10-1] along [012], in 98.8 Å² and 169 atoms; the film is strained by +1.0% and +0.9% in the plane and −0.9% along its normal", "values": {"work_of_separation_J_per_m2": 2.21, "shortest_distance_across_A": 2.02, "contact_potential_eV": -0.8}, "standard_errors": {}, "definitions": {"work_of_separation_J_per_m2": "The energy to part the interface into two relaxed slabs, with the film still strained.", "shortest_distance_across_A": "The shortest distance between an atom of the substrate and one of the film.", "contact_potential_eV": "The film's work function less the substrate's, on the bare faces that join."}, "search": ["the learned potential PET-MAD, with D3's dispersion, relaxed 32 placings of 2 pairs of endings, and has a work of separation of 2.06 J/m² for this one", "TaO₂ ends, before relaxing and in one cell of its face, in O, Ta at 1.1 Å, O at 2.1 Å, O at 2.5 Å", "Nb₃Sn ends, before relaxing and in one cell of its face, in Nb₃, Sn at 0.8 Å, Nb₃ at 1.5 Å, Sn at 2.3 Å"], "other_endings": ["in the same DFT with Nb₃Sn ending in Sn, Nb₃ at 0.8 Å, Sn at 1.5 Å, Nb₃ at 2.3 Å, which ranks 0.59 J/m² behind: contact potential −0.38 eV and work of separation 1.64 J/m², with a bare work function of 4.18 eV for Nb₃Sn and Nb–O nearest across (its joined cell's furthest atom, of Sn, moved 0.86 Å)"], "bonding": "shortest distance across 2.02 Å (Nb–O, the film's atom first); contacts within 1.17 times their covalent radii and 0.7 Å of both atoms' shortest: Nb–O 15.2 per nm² at 2.02–2.37 Å, Nb–Ta 4.0 per nm² at 2.54–2.92 Å, Sn–Ta 3.0 per nm² at 2.86–3.46 Å", "structure": {"cell_A": [[-5.707, 4.948, 0.0], [-8.56, -9.896, 0.0], [0.0, 0.0, 38.4]], "symbols": "O Ta O O Ta O O Ta O O Ta O O Ta O O Ta O O Ta O O Ta O O Ta O O Ta O O Ta O O Ta O O Ta O O Ta O O Ta O O Ta O O Ta O O Ta O O Ta O O Ta O O Ta O O Ta O O Ta O O Ta O O Ta O O Ta O O Ta O O Ta O O Ta O O Ta O O Ta O O Ta O O Ta O O Ta O O Ta O Sn Nb Nb Nb Sn Nb Nb Nb Sn Nb Nb Nb Sn Nb Nb Nb Sn Nb Nb Nb Sn Nb Nb Nb Sn Nb Nb Nb Sn Nb Nb Nb Sn Nb Nb Nb Sn Nb Nb Nb Sn Nb Nb Nb Sn Nb Nb Nb Sn Nb Nb Nb Sn Nb Nb Nb Sn Nb Nb Nb Sn Nb Nb Nb", "substrate_atoms": 105, "positions_from_the_learned_potential_A": [[-9.98, -4.56, 7.12], [-11.41, -5.0, 8.35], [-9.98, -1.33, 9.05], [-11.42, -3.67, 9.71], [-9.99, -2.49, 10.73], [-5.71, -6.28, 11.7], [-9.99, -3.85, 12.15], [-11.41, -4.95, 13.2], [-10.0, -1.19, 14.07], [-11.41, -3.53, 14.71], [-9.87, -2.46, 15.59], [-5.69, -6.22, 16.32], [-10.02, -3.52, 17.32], [-11.51, -4.69, 17.95], [-10.16, -0.47, 19.1], [-7.13, -4.56, 7.12], [-8.56, -5.0, 8.35], [-7.13, -1.33, 9.05], [-8.56, -3.67, 9.71], [-7.13, -2.49, 10.73], [-8.56, -1.33, 11.7], [-7.14, -3.85, 12.15], [-8.56, -4.95, 13.2], [-7.13, -1.11, 14.2], [-8.51, -3.52, 14.62], [-7.03, -2.37, 15.82], [-8.74, -1.15, 16.43], [-7.53, -3.93, 16.95], [-8.61, -4.61, 18.53], [-7.03, -1.7, 17.97], [-7.13, 0.39, 7.12], [-8.56, -0.05, 8.35], [-1.42, -1.33, 9.05], [-8.56, 1.28, 9.71], [-7.13, 2.45, 10.73], [-2.86, -1.33, 11.7], [-7.14, 1.1, 12.15], [-8.56, 0.0, 13.2], [-1.38, -1.16, 14.16], [-8.56, 1.38, 14.71], [-7.05, 2.36, 15.71], [-2.75, -1.55, 16.44], [-6.99, 0.97, 17.13], [-8.34, -0.16, 18.14], [-1.17, -1.01, 19.21], [-4.28, -4.56, 7.12], [-5.7, -5.0, 8.35], [-4.28, -1.33, 9.05], [-5.71, -3.67, 9.71], [-4.28, -2.49, 10.73], [-5.71, -1.33, 11.7], [-4.28, -3.85, 12.15], [-5.71, -4.95, 13.2], [-4.26, -1.21, 14.06], [-5.74, -3.56, 14.63], [-4.33, -2.47, 15.71], [-5.39, -1.01, 16.38], [-3.96, -3.65, 17.4], [-5.8, -4.5, 17.67], [-3.87, -1.24, 19.06], [-4.28, 0.39, 7.12], [-5.7, -0.05, 8.35], [-4.28, 3.62, 9.05], [-5.71, 1.28, 9.71], [-4.28, 2.45, 10.73], [-5.71, 3.62, 11.7], [-4.28, 1.1, 12.15], [-5.71, -0.0, 13.2], [-12.86, -6.1, 14.25], [-5.63, 1.32, 14.64], [-4.28, 2.44, 15.74], [-5.75, 3.51, 16.71], [-4.23, 1.34, 17.74], [-5.57, -0.2, 18.29], [-12.79, -5.98, 18.96], [-1.42, 0.39, 7.12], [-2.85, -0.05, 8.35], [-9.98, -6.28, 9.05], [-2.86, 1.28, 9.71], [-9.99, -7.44, 10.73], [-11.42, -6.28, 11.7], [-1.43, 1.1, 12.15], [-2.85, -0.0, 13.2], [-10.02, -6.1, 14.12], [-2.91, 1.28, 14.71], [-10.19, -7.39, 15.67], [-11.5, -6.12, 16.57], [-1.57, 1.31, 17.29], [-2.68, 0.37, 18.9], [-9.99, -5.94, 18.56], [-12.84, -4.56, 7.12], [-5.7, 4.9, 8.35], [-7.13, -6.28, 9.05], [-8.56, -8.61, 9.71], [-7.13, -7.44, 10.73], [-8.56, -6.28, 11.7], [-12.84, -3.85, 12.15], [0.0, 0.0, 13.2], [-7.13, -6.15, 13.98], [-8.63, -8.46, 14.7], [-7.19, -7.25, 15.59], [-8.64, -6.33, 16.28], [-12.95, -3.58, 17.06], [-8.64, -9.74, 17.83], [-7.13, -5.9, 18.42], [-5.66, -3.6, 31.28], [-9.54, -1.06, 30.38], [-1.54, -1.5, 30.39], [-4.49, -0.79, 30.38], [-7.09, 0.53, 29.83], [-5.93, -5.5, 29.06], [-7.18, -2.41, 29.07], [-3.88, -2.87, 29.07], [-2.81, -0.29, 28.11], [-6.72, 2.39, 27.56], [-5.67, -0.72, 27.56], [-8.89, -0.08, 27.57], [-5.67, -3.59, 26.77], [-3.17, -2.16, 25.99], [-4.25, 0.95, 26.0], [-8.15, -2.14, 25.99], [-7.09, 0.53, 25.24], [-5.33, -1.73, 24.48], [-4.22, -4.81, 24.47], [-7.46, -4.18, 24.48], [-2.89, -0.35, 23.69], [-7.44, -1.28, 22.88], [-2.79, -3.18, 22.87], [-5.37, 1.08, 22.91], [-5.61, -3.53, 22.26], [-9.57, -0.94, 21.26], [-1.38, -1.45, 21.38], [-4.58, -0.91, 21.15], [-7.1, 0.59, 20.63], [-6.31, -5.4, 20.25], [-6.94, -2.35, 19.93], [-4.13, -3.25, 19.65], [-12.8, -6.07, 31.28], [-2.4, 1.42, 30.38], [-8.67, -3.98, 30.39], [-11.63, -3.27, 30.38], [-8.52, -6.89, 29.83], [-4.51, 1.93, 29.06], [-8.61, -9.83, 29.07], [-11.02, -5.35, 29.07], [-9.94, -2.77, 28.11], [-8.14, -5.03, 27.56], [-7.1, -8.15, 27.56], [-10.31, -7.5, 27.57], [-12.8, -6.06, 26.77], [-10.3, -4.63, 25.99], [-5.68, -6.47, 26.0], [-1.01, 0.33, 25.99], [-8.52, -6.89, 25.24], [-12.39, -4.15, 24.53], [-11.35, -7.39, 24.53], [-6.12, 3.18, 24.52], [-9.87, -2.7, 23.73], [-8.94, -8.85, 23.13], [-9.98, -5.57, 23.11], [-6.63, -6.26, 23.03], [-12.85, -6.16, 22.47], [-2.6, 1.53, 21.44], [-8.52, -3.98, 21.38], [-11.65, -3.4, 21.55], [-8.56, -6.97, 21.04], [-4.75, 2.12, 19.87], [-13.98, -4.69, 20.35], [-11.03, -5.69, 20.35]], "relaxed_positions_A": [[-9.98, -4.56, 7.12], [-11.41, -5.0, 8.35], [-9.98, -1.33, 9.05], [-11.42, -3.67, 9.71], [-9.99, -2.49, 10.73], [-5.71, -6.28, 11.7], [-9.99, -3.85, 12.15], [-11.41, -4.95, 13.2], [-10.0, -1.12, 14.14], [-11.35, -3.49, 14.66], [-9.81, -2.45, 15.64], [-5.68, -6.23, 16.39], [-10.07, -3.53, 17.33], [-11.59, -4.68, 17.92], [-10.18, -0.44, 19.13], [-7.13, -4.56, 7.12], [-8.56, -5.0, 8.35], [-7.13, -1.33, 9.05], [-8.56, -3.67, 9.71], [-7.13, -2.49, 10.73], [-8.56, -1.33, 11.7], [-7.14, -3.85, 12.15], [-8.56, -4.95, 13.2], [-7.13, -1.12, 14.17], [-8.52, -3.53, 14.61], [-7.04, -2.39, 15.77], [-8.67, -1.12, 16.46], [-7.55, -3.9, 17.01], [-8.63, -4.67, 18.53], [-7.02, -1.69, 18.13], [-7.13, 0.39, 7.12], [-8.56, -0.05, 8.35], [-1.42, -1.33, 9.05], [-8.56, 1.28, 9.71], [-7.13, 2.45, 10.73], [-2.86, -1.33, 11.7], [-7.14, 1.1, 12.15], [-8.56, 0.0, 13.2], [-1.37, -1.15, 14.19], [-8.56, 1.36, 14.7], [-7.11, 2.36, 15.71], [-2.76, -1.55, 16.46], [-7.0, 0.97, 17.17], [-8.32, -0.14, 18.2], [-1.19, -1.02, 19.28], [-4.28, -4.56, 7.12], [-5.7, -5.0, 8.35], [-4.28, -1.33, 9.05], [-5.71, -3.67, 9.71], [-4.28, -2.49, 10.73], [-5.71, -1.33, 11.7], [-4.28, -3.85, 12.15], [-5.71, -4.95, 13.2], [-4.28, -1.18, 14.09], [-5.73, -3.59, 14.59], [-4.41, -2.49, 15.74], [-5.42, -1.03, 16.46], [-3.97, -3.68, 17.38], [-5.81, -4.5, 17.67], [-3.86, -1.24, 19.07], [-4.28, 0.39, 7.12], [-5.7, -0.05, 8.35], [-4.28, 3.62, 9.05], [-5.71, 1.28, 9.71], [-4.28, 2.45, 10.73], [-5.71, 3.62, 11.7], [-4.28, 1.1, 12.15], [-5.71, 0.0, 13.2], [-12.86, -6.06, 14.28], [-5.65, 1.31, 14.66], [-4.23, 2.42, 15.73], [-5.75, 3.37, 16.74], [-4.22, 1.31, 17.75], [-5.56, -0.17, 18.34], [-12.8, -6.01, 18.95], [-1.42, 0.39, 7.12], [-2.85, -0.05, 8.35], [-9.98, -6.28, 9.05], [-2.86, 1.28, 9.71], [-9.99, -7.44, 10.73], [-11.42, -6.28, 11.7], [-1.43, 1.1, 12.15], [-2.85, 0.0, 13.2], [-10.03, -6.04, 14.2], [-2.9, 1.28, 14.68], [-10.15, -7.42, 15.68], [-11.5, -6.15, 16.59], [-1.61, 1.26, 17.31], [-2.68, 0.38, 18.93], [-10.06, -5.93, 18.55], [-12.84, -4.56, 7.12], [-5.7, 4.9, 8.35], [-7.13, -6.28, 9.05], [-8.56, -8.61, 9.71], [-7.13, -7.44, 10.73], [-8.56, -6.28, 11.7], [-12.84, -3.85, 12.15], [0.0, 0.0, 13.2], [-7.15, -6.14, 13.99], [-8.64, -8.41, 14.61], [-7.15, -7.25, 15.57], [-8.59, -6.37, 16.37], [-13.0, -3.84, 16.75], [-8.65, -9.82, 17.78], [-7.13, -5.93, 18.45], [-5.66, -3.6, 31.31], [-9.53, -1.06, 30.41], [-1.53, -1.51, 30.42], [-4.49, -0.8, 30.41], [-7.09, 0.53, 29.86], [-5.93, -5.5, 29.09], [-7.18, -2.41, 29.1], [-3.88, -2.88, 29.1], [-2.81, -0.3, 28.14], [-6.71, 2.39, 27.6], [-5.67, -0.73, 27.6], [-8.88, -0.08, 27.6], [-5.66, -3.59, 26.8], [-3.17, -2.16, 26.02], [-4.25, 0.95, 26.03], [-8.14, -2.15, 26.03], [-7.09, 0.53, 25.27], [-5.33, -1.71, 24.5], [-4.19, -4.82, 24.52], [-7.44, -4.21, 24.55], [-2.89, -0.34, 23.74], [-7.42, -1.31, 22.93], [-2.8, -3.16, 22.92], [-5.35, 1.11, 22.97], [-5.6, -3.55, 22.31], [-9.54, -0.91, 21.29], [-1.38, -1.41, 21.43], [-4.56, -0.91, 21.25], [-7.08, 0.6, 20.68], [-6.34, -5.39, 20.26], [-6.94, -2.38, 20.03], [-4.1, -3.22, 19.7], [-12.79, -6.08, 31.31], [-2.4, 1.41, 30.41], [-8.67, -3.98, 30.42], [-11.62, -3.27, 30.41], [-8.52, -6.89, 29.86], [-4.5, 1.92, 29.09], [-8.6, -9.83, 29.1], [-11.02, -5.35, 29.1], [-9.94, -2.77, 28.14], [-8.14, -5.04, 27.6], [-7.09, -8.15, 27.6], [-10.31, -7.5, 27.6], [-12.8, -6.07, 26.8], [-10.3, -4.64, 26.02], [-5.67, -6.47, 26.03], [-1.01, 0.33, 26.03], [-8.51, -6.9, 25.27], [-12.38, -4.14, 24.53], [-11.32, -7.37, 24.56], [-6.11, 3.17, 24.55], [-9.85, -2.71, 23.76], [-8.93, -8.86, 23.19], [-9.98, -5.58, 23.12], [-6.61, -6.27, 23.06], [-12.85, -6.14, 22.47], [-2.55, 1.53, 21.51], [-8.54, -4.02, 21.37], [-11.64, -3.47, 21.6], [-8.54, -6.98, 21.09], [-4.7, 2.13, 19.89], [-13.94, -4.68, 20.27], [-11.02, -5.77, 20.33]], "largest_force_eV_per_A": 0.049}, "notes_on_the_results": {"warnings": ["The joined cell has rearranged, moving an atom of O in TaO₂ by 1.3 Å, and another search could end elsewhere."]}, "run_times": ["structure search with the learned potential PET-MAD and D3 (169 atoms): 392 s on 16 vCPUs (AMD EPYC).", "r²SCAN+rVV10 relaxation of a slab in our DFT code, 5 runs (64 to 169 atoms): 71 to 1,710 s each on 16 vCPUs (AMD EPYC).", "r²SCAN+rVV10 single point of a slab in our DFT code, 2 runs (169 atoms): 193 to 212 s each on 60 vCPUs (AMD EPYC, Intel Xeon).", "r²SCAN+rVV10 single point of a slab in our DFT code, 3 runs (64 to 105 atoms): 94 to 298 s each on 16 vCPUs (AMD EPYC, Intel Xeon)."]}